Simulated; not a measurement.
{"formula": "Zr2TiInC", "space_group": "P4/mmm", "property": "relaxed structure and formation energy", "method": {"name": "r²SCAN", "program": "dft", "known_error": "On alloys and other crystals with few anions or none in our tests, it missed measured formation enthalpies by 0.05 eV per atom and volumes by 1.5% on average. Its competing phases and elements may have used any of our builds. Put on one zero, their energies agreed within 0.13 meV per atom in nine of ten, but about one magnetic run in fifty ended in another state."}, "notes": ["A learned potential took the relaxation's first steps, and DFT finished it. No distortion of lower symmetry was looked for, except any that an order of spins or orbitals brings, so the crystal may be unstable against one.", "The hull is built from a list of measured and predicted phases of these elements, in the same method. Most of those were relaxed by a learned potential and then loosely by DFT, which in a few left the potential's cell as it was.", "In our tests the cohesive energies of 22 transition metals missed by 0.4 eV per atom on average, and a compound carries its elements' errors in proportion.", "The states at the Fermi level are averaged over about 0.1 eV.", "Our list of phases has no other structure of this formula, so none was compared.", "r²SCAN can give a metal moments that are too large, or that the real one lacks, and can choose the wrong order."], "caution": "Some of these results are doubtful; see the notes after them.", "values": {"formation_energy_eV_per_atom": -0.647, "energy_above_hull_meV_per_atom": 23, "cohesive_energy_eV_per_atom": 5.86, "band_gap_eV": 0.0, "states_at_fermi_level_per_eV_per_atom": 0.46, "unenhanced_sommerfeld_coefficient_mJ_per_K2_per_mol_of_atoms": 1.08, "density_g_per_cm3": 6.64, "volume_Å3_per_atom": 17.86, "magnetic_order": "ferromagnetic", "kind_of_order_is_decided_in_this_method": false, "net_moment_μB_per_formula_unit": 0.96, "dimensions_of_bonding": 3, "is_polar": false, "nearest_neighbours_Å": {"Ti–C": 2.1, "Zr–C": 2.3, "Zr–In": 3.12}, "neighbours": {"Zr": "2 C at 2.30 Å (180° apart), 4 Ti at 3.12 Å, 4 In at 3.12 Å and 4 Zr at 3.26 Å", "Ti": "2 C at 2.10 Å (180° apart), 8 Zr at 3.12 Å and 4 In at 3.26 Å", "In": "8 Zr at 3.12 Å and 4 Ti at 3.26 Å [cuboctahedron]", "C": "2 Ti at 2.10 Å and 4 Zr at 2.30 Å [CTi₂Zr₄ octahedron]"}, "lowest_mixture_of_other_formulas": [{"formula": "Zr2InC", "space_group": "P6_3/mmc", "share_of_atoms": 0.4, "formation_energy_eV_per_atom": -0.832, "structure_is_from": "the Materials Project"}, {"formula": "Zr3In", "space_group": "Pm-3m", "share_of_atoms": 0.267, "formation_energy_eV_per_atom": -0.298, "structure_is_from": "the Materials Project"}, {"formula": "Ti3C2", "space_group": "Fddd", "share_of_atoms": 0.167, "formation_energy_eV_per_atom": -0.903, "structure_is_from": "Alexandria"}, {"formula": "Ti3InC", "space_group": "Pm-3m", "share_of_atoms": 0.167, "formation_energy_eV_per_atom": -0.645, "structure_is_from": "the Materials Project"}], "energy_above_that_mixture_meV_per_atom": 23}, "structure": {"cell": {"a": 4.605, "c": 4.21}, "sites": [["Zr", "2e", 0, 0.5, 0.5], ["Ti", "1a", 0, 0, 0], ["In", "1c", 0.5, 0.5, 0], ["C", "1b", 0, 0, 0.5]], "relaxed_in": "r²SCAN", "before_relaxation": {"source": "a calculated one from the Alexandria database", "space_group": "P4/mmm", "cell": {"a": 4.604, "c": 4.249}, "sites": [["Zr", "2e", 0, 0.5, 0.5], ["Ti", "1a", 0, 0, 0], ["In", "1c", 0.5, 0.5, 0], ["C", "1b", 0, 0, 0.5]]}}, "notes_on_the_results": {"notes": ["The formation energy is relative to ω-Zr (lower in r²SCAN than its usual form), ω-Ti (lower in r²SCAN than its usual form), tetragonal In and graphite.", "The magnetic order is undecided, since the lowest states are too close to rank with confidence."]}, "run_times": {"relaxation_and_ground_state": ["The learned potential PET-MAD, first guess at the structure, which DFT may not use (5 atoms): 13 s on 4 vCPUs (AMD EPYC).", "r²SCAN single point, 12 runs: from 6 s (5 atoms, 360 k-points, light settings) to 22 s (10 atoms, 192 k-points, spin-polarised, light settings) on 4 vCPUs (AMD EPYC), summing to 2.2 min.", "r²SCAN single point, 3 runs (spin-polarised): from 11 s (10 atoms, 512 k-points) to 27 s (20 atoms, 256 k-points) on 16 vCPUs (AMD EPYC), summing to 52 s.", "r²SCAN relaxation (5 atoms, 384 k-points, spin-polarised, 4 steps): 17 s on 4 vCPUs (AMD EPYC).", "r²SCAN relaxation, 3 runs (spin-polarised, 4 steps): from 14 s (10 atoms, 192 k-points) to 25 s (20 atoms, 147 k-points) on 16 vCPUs (AMD EPYC), summing to 57 s.", "r²SCAN single point with band energies (5 atoms, 1,024 k-points, bands at 229 k-points, spin-polarised): 12 s on 16 vCPUs (AMD EPYC).", "Together these used 43 vCPU-minutes."]}}